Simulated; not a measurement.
{"formula": "NpVF6", "space_group": "Fm-3m", "property": "refractive index and optical absorption", "method": {"name": "r²SCAN+U by independent particles, moved to HSE06's gap, without excitons, local fields, phonons or spin–orbit coupling", "program": "dft", "known_error": "We have no test on magnets, and in our tests on 54 other crystals with direct gaps over 1.2 eV, it missed the refractive index measured below the gap by 3% on average."}, "notes": ["Spin–orbit coupling, which is left out, splits a partly filled f shell, and may change the gap and this spectrum markedly.", "HSE06 can hold up moments and open a false gap in a compound that is really a metal, as many with one d electron or a mixed valence are.", "The onsets share the error of HSE06's gap. We have no test on such magnets, and in our tests on four magnetic dioxides of actinides HSE06 missed the measured gap by 0.3 eV on average.", "Coordinates of k are in the reciprocal axes of the conventional cell.", "The remaining notes are on the crystal's structure and ground state.", "A partly filled 5f shell has several states in r²SCAN, and a calculation can end in one that is up to 0.1 eV per atom above the lowest, with another gap and another ranking of the magnetic orders.", "The ground state's moments on neptunium are the spins alone, without the orbital moments that spin–orbit coupling brings. The real moments on neptunium, and their order, may be quite different, or they may vanish.", "r²SCAN puts the filled 5f levels of neptunium too high and the empty ones too low, so the real gap may be much wider than r²SCAN's, as it was by 1.5 to 2 eV in our tests of three dioxides.", "r²SCAN+U can choose the wrong magnetic order, or give one to a crystal that really has none."], "caution": "Some of these results are doubtful; see the notes after them.", "structure": {"cell": {"a": 8.472}, "sites": [["Np", "4a", 0, 0, 0], ["V", "4b", 0.5, 0.5, 0.5], ["F", "24e", 0.2583, 0, 0]], "relaxed_in": "r²SCAN+U (U = 1 eV on V)", "starting_structure": "a calculated one from the Alexandria database"}, "values": {"refractive_index_at_long_wavelengths": 2.06, "electronic_permittivity": 4.26, "refractive_index_at_589_nm": 1.09, "abbe_number": null, "onset_of_direct_absorption_at_1_per_μm_eV": 1.06, "onset_above_band_gap_eV": 0.03, "onset_of_direct_absorption_at_10_per_μm_eV": 1.08, "direct_absorption_at_589_nm_per_μm": 0, "efficiency_of_an_ideal_solar_cell_0.5_μm_thick_by_direct_absorption_percent": 11.2}, "ground_state": {"method": "r²SCAN+U", "program": "dft", "energy_above_hull_meV_per_atom": 108, "magnetic_order": "ferromagnetic"}, "notes_on_the_results": {"notes": ["Every transition is moved up by 0.64 eV, which makes the least direct gap 1.06 eV, as in HSE06. The band gap in HSE06 is 1.03 eV, and without phonons nothing is absorbed between the two.", "The transition across r²SCAN+U's least direct gap, at a point near k = (0.7, 0.7, 0), is forbidden or nearly so: its Kane energy 2|p|²/m is under 0.01 eV. No transition at that point up to 3.0 eV higher has a mean Kane energy of 1 eV. But absorption is strong just above that gap, so the transition across the least direct gap doesn't describe the edge.", "Up to 8 eV, the mean ε₂, smoothed by 0.1 eV, has peaks of 11 at 1.2 eV, 1.2 at 5.3 eV and 1.6 at 7.0 eV.", "The index rises by 0.4296 from 656 to 486 nm, for an Abbe number of 0.2, which doesn't count, since the crystal absorbs at or near those wavelengths.", "Sunlight (AM1.5G) offers 46.7 mA/cm² above the band gap of 1.03 eV, of which a film 500 nm thick on a mirror, with no reflection at its front, absorbs 17.1. With only the radiative loss of a perfect absorber with that gap, a film's efficiency would be 11.2%. That is as uncertain as the absorption near the edge.", "At photon energies where a polarisation has a negative ε₁ and an ε₂ under 0.05, it reflects light and hardly absorbs it, so its k counts as zero in the absorption, the onsets and the efficiency. That holds for a uniform film, and for these smeared lines, which have no far tails. Lines with tails could absorb much of that light, and so could a film of very fine grains, unless all three ε₁ are negative. Counting that k would raise the efficiency from 11.2 to 16.0%.", "The shift exceeds the gap that it corrects, so the strength of the absorption near the edge is uncertain. Where that absorption is strong, the index is uncertain too, even at long wavelengths. In a magnet one shift for all transitions is crude, and those within an ion's own shell, which colour many such crystals, are missing. With Np, spin–orbit coupling could lower the edge by anything from almost nothing to about 1.2 eV, and no value from this spectrum is corrected for that. If p, d or f levels of Np form a band edge, spin–orbit coupling mixes them, which can brighten a weak or forbidden transition, though not one that parity forbids. r²SCAN+U misplaces the f levels of Np, so the transitions from or to them are unreliable."]}, "run_times": {"this_property": ["HSE06 single point with band energies, 2 runs (8 atoms, 4×4×4 k-mesh, bands at 1 k-point, spin-polarised): 36 to 41 s each on 16 vCPUs (Intel Xeon).", "PBEsol+U single point, 4 runs (8 atoms, 16 k-points, spin-polarised): 4 to 9 s each on 4 vCPUs (Intel Xeon), summing to 26 s.", "PBEsol+U search for the lowest filling of the orbitals (8 atoms, 16 k-points, spin-polarised, light settings): 51 s on 4 vCPUs (Intel Xeon).", "r²SCAN+U single point with independent-particle optics, 2 runs (8 atoms, 432 k-points, spin-polarised): 36 s (1 k-point for the optics, 28 empty bands) and 2.4 min (48 empty bands, k·p interpolation between the k-points) on 4 vCPUs.", "Together these used 38 vCPU-minutes."]}}